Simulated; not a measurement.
{"formula": "ErAu2In", "space_group": "Fm-3m", "property": "Bader charges", "method": {"name": "r²SCAN, with Bader's analysis of the density", "program": "our DFT code", "known_error": "In our tests on ten compounds of lanthanides with 4f in the core, our DFT code's charge on the lanthanide was 0.03 to 0.08 e higher than VASP's, and no other element's differed by more."}, "notes": ["A Bader charge is not an oxidation state: in a salt it's usually smaller, and in an alloy it also counts how the atoms share the space.", "Our own script averages the atoms' charges, and gives any maximum of the density on a bond between two like atoms of a non-metal or metalloid to those atoms.", "Electrons between the atoms, as in an electride, count as an atom's unless the density has a maximum there.", "The values leave out spin–orbit coupling.", "The remaining notes are on the crystal's structure and ground state.", "Er is calculated as trivalent, with its 4f electrons held in the core, so their moment and levels are left out. Its PAW file is pslibrary's, regenerated with an added f projector that was set by agreement with VASP.", "The ground state's values with spin–orbit coupling are our DFT code's without it, plus the changes that VASP finds in r²SCAN, since our DFT code can't add it with our PAW files that hold 4f electrons in the core."], "structure": {"cell": {"a": 6.896}, "sites": [["Er", "4a", 0, 0, 0], ["Au", "8c", 0.25, 0.25, 0.25], ["In", "4b", 0.5, 0.5, 0.5]], "relaxed_in": "r²SCAN", "starting_structure": "a measured one from the Crystallography Open Database"}, "values": {"mean_charges_e": {"Er": 1.71, "Au": -1.08, "In": 0.45}, "mean_basin_volumes_Å3": {"Er": 14.8, "Au": 24.2, "In": 18.7}}, "ground_state": {"method": "r²SCAN", "program": "our DFT code", "energy_above_hull_meV_per_atom": 0, "magnetic_order_without_4f_moments": "none"}, "run_times": {"this_property": ["Our DFT code, r²SCAN single point with Bader charges (4 atoms, 14×14×14 k-mesh): 14 s on 4 vCPUs (AMD EPYC)."]}}